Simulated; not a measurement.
{"formula": "Bi2Ge2Se5", "space_group": "P-3m1", "property": "infrared spectrum", "method": {"name": "r²SCAN+rVV10, from the harmonic vibrations at Γ and the Born charges, with the response to a field in r²SCAN", "program": "dft", "known_error": "In our tests of r²SCAN on 200 measured infrared and Raman lines of 41 crystals, half of the frequencies were within 1.6% and nine in ten within 7%, soft ones worst, but no intensity was compared with a measurement."}, "notes": ["By symmetry, the optical modes are 4A1g + 4Eg, seen in Raman spectra alone; and 4A2u + 4Eu, seen in infrared spectra alone.", "Only a few kinds of bond are examined in naming a mode's motion, so it may also stretch others.", "The lines are at their harmonic, transverse frequencies, and a negative one is imaginary. Stability away from Γ wasn't calculated. Intensities are areas, averaged over directions and for a mole of the formula as it's written. A relative one has the largest as 100, and is null where symmetry forbids the line. Brackets give the direction of the field that is absorbed. Only the main shares of the kinetic energy are given.", "The remaining notes are on the crystal's structure and ground state.", "The ground state's two gaps alone don't show whether spin–orbit coupling has inverted the bands.", "Without spin–orbit coupling, the gap in r²SCAN+rVV10 of a compound of Pb, Bi or Po can be far wider than the real one, as it is in PbTe and Bi₂Te₃.", "With spin–orbit coupling a gap in r²SCAN+rVV10 is usually too narrow, unless the bands are inverted, so it needn't be nearer the real one than the gap without."], "caution": "Some of these results are doubtful; see the notes after them.", "values": {"infrared_active_lines": 8, "strongest_line_cm-1": null, "as_calculated_for_the_unstable_structure": {"strongest_line_cm-1": null, "its_intensity_km_per_mol": null, "total_intensity_km_per_mol": 7765, "highest_polar_longitudinal_frequency_cm-1": 188, "lines": [{"frequency_cm-1": -67, "symmetry": "Eu (⊥ c)", "relative_intensity": 100, "raman_active": false, "kinetic_energy": "Ge 59%, Se 39%"}, {"frequency_cm-1": 27, "symmetry": "Eg", "relative_intensity": null, "raman_active": true, "kinetic_energy": "Bi 74%, Se 20%"}, {"frequency_cm-1": 46, "symmetry": "A1g", "relative_intensity": null, "raman_active": true, "kinetic_energy": "Bi 62%, Se 35%"}, {"frequency_cm-1": 52, "symmetry": "Eu (⊥ c)", "relative_intensity": 6, "raman_active": false, "kinetic_energy": "Bi 40%, Se 37%, Ge 24%"}, {"frequency_cm-1": 73, "symmetry": "Eg", "relative_intensity": null, "raman_active": true, "kinetic_energy": "Ge 88%"}, {"frequency_cm-1": 82, "symmetry": "A2u (∥ c)", "relative_intensity": 0, "raman_active": false, "kinetic_energy": "Se 53%, Bi 25%, Ge 22%"}, {"frequency_cm-1": 102, "symmetry": "Eg", "relative_intensity": null, "raman_active": true, "kinetic_energy": "Se 84%", "motion": "stretches Bi–Se"}, {"frequency_cm-1": 124, "symmetry": "Eu (⊥ c)", "relative_intensity": 4, "raman_active": false, "kinetic_energy": "Se 88%", "motion": "stretches Bi–Se"}, {"frequency_cm-1": 130, "symmetry": "A1g", "relative_intensity": null, "raman_active": true, "kinetic_energy": "Se 61%, Ge 33%", "motion": "stretches Bi–Se"}, {"frequency_cm-1": 137, "symmetry": "Eu (⊥ c)", "relative_intensity": 1, "raman_active": false, "kinetic_energy": "Se 96%", "motion": "stretches Bi–Se"}, {"frequency_cm-1": 139, "symmetry": "A2u (∥ c)", "relative_intensity": 12, "raman_active": false, "kinetic_energy": "Se 53%, Ge 43%", "motion": "stretches Bi–Se"}, {"frequency_cm-1": 140, "symmetry": "Eg", "relative_intensity": null, "raman_active": true, "kinetic_energy": "Se 88%", "motion": "stretches Bi–Se"}, {"frequency_cm-1": 158, "symmetry": "A2u (∥ c)", "relative_intensity": 0, "raman_active": false, "kinetic_energy": "Se 91%"}, {"frequency_cm-1": 186, "symmetry": "A1g", "relative_intensity": null, "raman_active": true, "kinetic_energy": "Ge 58%, Se 39%"}, {"frequency_cm-1": 188, "symmetry": "A2u (∥ c)", "relative_intensity": 0, "raman_active": false, "kinetic_energy": "Se 62%, Bi 27%", "motion": "stretches Bi–Se"}, {"frequency_cm-1": 189, "symmetry": "A1g", "relative_intensity": null, "raman_active": true, "kinetic_energy": "Se 65%, Bi 29%", "motion": "stretches Bi–Se"}]}}, "structure": {"cell": {"a": 4.061, "c": 16.313}, "sites": [["Bi", "2c", 0, 0, 0.3151], ["Ge", "2d", "1/3", "2/3", 0.0974], ["Se", "1a", 0, 0, 0], ["Se", "2d", "1/3", "2/3", 0.4128], ["Se", "2d", "1/3", "2/3", 0.8072]], "relaxed_in": "r²SCAN+rVV10", "starting_structure": "a calculated one, made by putting other elements into a structure from the Materials Project or the Crystallography Open Database and relaxing it with the learned potential PET-OMat"}, "ground_state": {"method": "r²SCAN+rVV10", "program": "dft", "energy_above_hull_meV_per_atom": 41, "magnetic_order": "none"}, "notes_on_the_results": {"notes": ["The mode at 67i cm⁻¹ would give the strongest line if its frequency were real. No line or strength counts as a value, since the structure is unstable.", "The Born charges, as means over directions and each element's atoms, are 5.73 for Bi, 5.45 for Ge and −4.47 for Se. A line's dipole needn't follow from the mean Born charges, since their principal values run from 3.47 to 6.86 for Bi, from 3.03 to 6.66 for Ge and from −6.39 to −1.41 for Se.", "An imaginary frequency means that in r²SCAN+rVV10 the crystal would distort along that vibration. Moving the atoms along the vibration at 67i cm⁻¹ would lower the space group to Cm or C2, or further, depending on how its components are combined.", "Spin–orbit coupling more than halves the gap in r²SCAN+rVV10, so these values, which leave it out, may be far off."]}, "run_times": {"this_property": ["r²SCAN+rVV10 finite-difference Γ-point phonons with their ground state (9 atoms, 225 k-points): 58 s on 16 vCPUs (AMD EPYC).", "r²SCAN DFPT permittivity and Born charges with their ground state (9 atoms, 225 k-points, 1,152-point k-mesh for the density and further k-points of its own for the field's response): 77 s on 16 vCPUs (AMD EPYC).", "Together these used 36 vCPU-minutes."]}}